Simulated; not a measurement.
{"formula": "ZnWO4", "space_group": "P2/c", "property": "the formation energy and the cohesive energy", "method": {"name": "the RPA on formation and cohesion, starting from the crystal as relaxed in r²SCAN", "program": "VASP 6.6.1", "as_run": ["VASP calculated the energy by the RPA, with exact exchange, on r²SCAN's orbitals, for the structure that r²SCAN relaxed, and moved no atom."], "by_quantity": ["formation energy, cohesive energy: RPA"], "in_general": "Exact exchange plus correlation in the random-phase approximation (RPA), on r²SCAN's orbitals, for the relaxed crystal, its elements and most free atoms, without vibrations. It takes metals and magnets. In our tests it missed 41 measured formation enthalpies by 0.05 eV per atom on average, and r²SCAN by 0.07. Twelve light insulators' cohesive energies were 0.1 to 0.4 eV per atom below the measurements in Goldzak et al. (2022). VASP gives the exchange and correlation energies. In a second check, our DFT code repeats them for the crystal and most elements, but no free atom. Our own scripts combine and extrapolate runs with several cutoffs, k-meshes, boxes and frozen cores.", "caveats": ["The error is judged from the changes with the k-mesh and from tests against a second program. The cohesive energy's error also has an allowance for the free atoms, which is largest, and partly a guess, for an open d shell. Both errors leave out the RPA's own error.", "The RPA's orbitals, r²SCAN's and not PBEsol's, were chosen here partly because they matched measured energies and volumes slightly better, in tests that may have included this crystal."]}, "notes": ["VASP calculated the energy by the RPA, with exact exchange, on r²SCAN's orbitals, for the structure that r²SCAN relaxed, and moved no atom.", "The error is judged from the changes with the k-mesh and from tests against a second program. The cohesive energy's error also has an allowance for the free atoms, which is largest, and partly a guess, for an open d shell. Both errors leave out the RPA's own error. The calculations went as far as 36 k-points for ZnWO₄."], "values": {"formation_energy_by_the_RPA_in_eV_per_atom": -2.08, "cohesive_energy_by_the_RPA_in_eV_per_atom": 5.31}, "structure": {"cell": {"a": 4.675, "b": 5.725, "c": 4.912, "beta": 90.57}, "sites": [["Zn", "2e", 0, 0.1797, 0.25], ["W", "2f", 0.5, 0.683, 0.25], ["O", "4g", 0.2438, 0.124, 0.5969], ["O", "4g", 0.2832, 0.394, 0.0635]], "relaxed_in": "r²SCAN", "starting_structure": "a measured one from the Crystallography Open Database"}, "notes_on_the_results": {"notes": ["Formation energy by the RPA: −2.08 ± 0.03 eV per atom, from hcp Zn (space group P6_3/mmc), bcc W (space group Im-3m) and O₂ molecules, whose energies were found beforehand. Solid Zn and W are as r²SCAN+rVV10 relaxed them.", "r²SCAN itself gives a formation energy of −2.141 eV per atom.", "Cohesive energy by the RPA: 5.31 ± 0.05 eV per atom, from free atoms, without zero-point motion. For comparison, it gives 1.11 for hcp Zn, 8.43 for bcc W and 2.46 for O₂ molecules, in eV per atom.", "r²SCAN itself gives a cohesive energy of 5.61 eV per atom. On the same structure as the RPA, exact exchange alone gives 2.6 eV per atom. All of these leave out spin–orbit coupling, which lowers a free atom of W, whose shell is open. That alone would make a measured cohesive energy lower, by up to about 0.06 eV per atom."], "on_the_method": {"uncertainty_of_the_calculation": {"formation energy": "0.03 eV per atom", "cohesive energy": "0.05 eV per atom"}}}, "run_times": {"this_calculation": ["Choice of k-meshes: 2 s on 4 vCPUs (AMD EPYC).", "VASP, r²SCAN ground state, 4 runs (12 atoms): from 41 s (4 k-points) to 8.8 min (432 k-points) on 16 vCPUs (AMD EPYC), summing to 11 min.", "VASP, RPA@r²SCAN total energy with its ground state (12 atoms, 4 k-points, 540 eV cutoff, all bands, 360 eV response cutoff): 14 min on 32 vCPUs (AMD EPYC).", "VASP, RPA@r²SCAN total energy at reduced cutoffs with its ground state (12 atoms, 4 k-points, 400 eV cutoff, bands to 220 eV, 150 eV response cutoff): 2.2 min on 16 vCPUs (AMD EPYC).", "VASP, RPA@r²SCAN total energy at reduced cutoffs with its ground state, 2 runs (12 atoms, 400 eV cutoff, bands to 220 eV, 150 eV response cutoff): 12 min (18 k-points) and 15 min (36 k-points) on 32 vCPUs (AMD EPYC).", "Together these used 26 vCPU-hours."]}}